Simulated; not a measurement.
{"formula": "AgGaS2", "space_group": "I-42d", "property": "the optical frequencies, with the atoms that move in each", "method": {"name": "lattice dynamics at Γ, starting from the crystal as relaxed in r²SCANh", "program": "our DFT code", "run_in": "r²SCANh", "as_run": ["Our DFT code calculated the vibrations at Γ by perturbation theory in r²SCANh, for the relaxed crystal. The force constants come from a coarser k-mesh than usual, and are corrected by the change that r²SCAN shows between the two."], "in_general": "The harmonic frequencies at the zone centre of the primitive cell are calculated in the ground state's own method and magnetic order, for a metal or an insulator. They leave out the longitudinal shift, anharmonicity and the rest of the zone, so they can't show that a crystal is stable. Against 15 or more crystals' measurements, r²SCAN's and HSE06's highest frequency was typically 2 or 3% off, more if soft. Our DFT code gives the force constants, or VASP the forces on displaced atoms, from which our own scripts take them. The scripts impose the crystal's symmetry and the acoustic sum rule, and find the modes."}, "notes": ["Our DFT code calculated the vibrations at Γ by perturbation theory in r²SCANh, for the relaxed crystal. The force constants come from a coarser k-mesh than usual, and are corrected by the change that r²SCAN shows between the two."], "structure": {"cell": {"a": 5.758, "c": 10.366}, "sites": [["Ag", "4a", 0, 0, 0], ["Ga", "4b", 0, 0, 0.5], ["S", "8d", 0.2907, 0.25, 0.125]], "relaxed_in": "r²SCANh", "starting_structure": "a measured one from the Crystallography Open Database"}, "values": {"lowest_optical_vibration_at_Γ_in_cm⁻¹": 37, "highest_vibration_at_Γ_without_the_longitudinal_shift_in_cm⁻¹": 366}, "notes_on_the_results": {"notes": ["Optical vibrations at Γ in cm⁻¹, each with the element that has the largest share of its kinetic energy: 37 (×2, 82% Ag), 57 (93% Ag), 65 (49% Ag), 98 (×2, 44% Ag), 160 (×2, 64% Ga), 192 (76% Ga), 207 (80% S), 218 (×2, 85% S), 243 (100% S), 293 (100% S), 319 (×2, 59% S), 332 (80% S), 362 (82% S), 366 (×2, 83% S), 366 (100% S). In a polar crystal these are the transverse frequencies.", "Each element's frequency in cm⁻¹, if one of its atoms moved in every primitive cell, all in step, with the other atoms held, as a root mean square over sites and directions: Ag 84, Ga 205 and S 282. The root mean square of all the frequencies at Γ, with the three acoustic ones as zero, is 228 cm⁻¹."]}, "run_times": {"this_calculation": ["Our DFT code, r²SCANh DFPT Γ-point phonons with their ground state (8 atoms, 32 k-points): 18 min on 16 vCPUs (Intel Xeon).", "Our DFT code, r²SCAN DFPT Γ-point phonons with their ground state (8 atoms, 32 k-points): 5.1 min on 4 vCPUs (Intel Xeon).", "Our DFT code, r²SCAN DFPT Γ-point phonons with their ground state (8 atoms, 5×5×5 k-mesh): 4.0 min on 16 vCPUs (Intel Xeon).", "Together these used 6.2 vCPU-hours."]}}